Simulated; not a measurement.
{"material": "amorphous Y₀.₇Si₀.₃O₁.₄₁N₀.₁₆ on GaN", "family": "amorphous insulators on GaN and silicon carbide", "design": {"channel": "GaN", "host": "Y", "guest": "Si", "share": 0.3, "nitrogen": 0.1}, "what": "band alignment of amorphous Y₀.₇Si₀.₃O₁.₄₁N₀.₁₆ on GaN(0001)", "method": "The line-up is the mean of 10 stacks in r²SCAN, and the insulator's edges are the median of 6 vibrating cells in dielectric-dependent PBE0. All were quenched with the learned potential PET-MAD. The channel's edges are HSE06's, with spin–orbit coupling. The code is our DFT code, but for the channel's lattice and spin–orbit shift and the permittivity, which are VASP's. The interfaces are abrupt, with no interlayer. A stack has a gap if r²SCAN gives it over 0.3 eV at its one k-point. The others are averaged in, and the barriers are unsound if they are the majority. The optical permittivity is from r²SCAN in VASP.", "check_against_measurements": {"summary": "Barriers for holes were compared with 18 photoemission values from three groups, mostly of simple oxides on GaN. A change of insulator within one group's values was 0.63 eV off, against 1.03 eV for predicting no change, but among the metal oxides alone it was hardly better than predicting no change. Barriers for electrons failed the same check (1.6 eV off, no better than no change), and oxynitrides, the interface's own dipole and the other properties are unchecked.", "properties": {"barrier for holes": {"bar": "missed, with an error in a change of 0.63 eV, where 0.5 was allowed and predicting no change gives 1.03", "least_change_taken_as_resolved": "0.65 eV"}}, "failed": {"barrier for electrons": "an error in a change of 1.63 eV, against a bar of 0.50 and 1.60 for predicting no change"}}, "known_limit": "Against 12 measured cases on GaN and SiC, ten of this method's conduction edges were within about 0.8 eV, as often high as low. MgO's was about 3 eV too low, and that of an oxide of Al and Ti 1.5 eV too high. So a change in the barrier for electrons between insulators was no better than predicting none.", "caveats": ["By our own rule, a cell is partly crystallised if its cations' strongest Bragg peak is over half a perfect crystal's. Glassy ones have 0.15 to 0.4 of it, and some lie between.", "The hybrid's gaps of these glasses can miss those of real films by about 2 eV either way. Silica's is 9.9 eV against a measured 8.9 (Afanas'ev and Stesmans, 2000), and MgO's barriers on GaN are 2.3 eV for holes and 0.1 for electrons, against a measured 1.2 and 2.8 (Supardan and colleagues, 2019)."], "percent_of_stacks_with_a_gap": 90.0, "channel_gap_ev": 3.154, "values": {"electron_barrier_ev": 2.053, "hole_barrier_ev": 0.5, "insulator_gap_ev": 5.707, "density_g_cm3": 4.34, "optical_permittivity": 3.483}, "standard_errors_of_sampling": {"electron_barrier_ev": 0.143, "hole_barrier_ev": 0.165, "insulator_gap_ev": 0.088, "density_g_cm3": 0.04, "optical_permittivity": 0.033}, "partly_crystallised_but_counted_with_the_rest": {"stacks": "0 of 10", "cells_of_the_glass": "0 of 6"}, "definitions": "The barrier for holes is the channel's valence edge less the insulator's, and that for electrons is the insulator's conduction edge less the channel's. By our own rule, the glass's valence edge passes over one filled level for every 20 anions, which in oxides usually puts it 0.2 to 0.7 eV under the highest, and with nitrogen can put it further. Its conduction edge passes over up to as many empty levels that are spread over fewer than ten atoms.", "run_times": ["r²SCAN and HSE06 on the channel's crystal in our DFT code (4 atoms): 11 s on 16 vCPUs (Intel Xeon).", "melt, quench and vibrations of the glass with PET-MAD, 6 runs (103 atoms): 1,673 to 2,345 s each on 4 vCPUs (AMD EPYC).", "r²SCAN relaxation of the glass in our DFT code, 6 runs (103 atoms): 147 to 451 s each on 16 vCPUs (AMD EPYC, Intel Xeon).", "levels of the glass in our DFT code, once with HSE06 and twice with dielectric-dependent PBE0, 6 runs (103 atoms): 207 to 325 s each on 16 vCPUs (AMD EPYC, Intel Xeon).", "melt and quench of the insulator on the channel with PET-MAD, 10 runs (287 atoms): 1,504 to 4,053 s each on 16 vCPUs (AMD EPYC).", "r²SCAN relaxation of the stack in our DFT code, 10 runs (377 atoms): 368 to 850 s each on 16 vCPUs (AMD EPYC, Intel Xeon)."]}